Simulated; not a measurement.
{"formula": "Cs3Ce2PuTe6", "space_group": "C2/m", "property": "effective masses", "method": {"name": "r²SCAN+rVV10 without spin–orbit coupling or phonons, as the bare bands' conductivity masses, averaged over each edge's carriers at 300 K", "program": "The DFT code and BoltzTraP2 26.3.1"}, "notes": ["A carrier's mass is the harmonic mean over directions.", "The distance to the next band is the least at one k-point, among the states within 0.1 eV of the edge.", "A density-of-states mass is that of one band with both spins which would hold as many carriers.", "The moments are held in their order, which a real crystal may have lost at 300 K. Another order, even of nearly the same energy, can halve or double a heavy mass.", "Values are capped at 50 mₑ. A heavier mass is only rough, and the interpolation's noise can make it far too light.", "In reality an actinide's 5f bands are much changed by spin–orbit coupling and by correlation, which are left out, so the figures for any edge that is made of them are only a rough guide.", "Coordinates of k are in the reciprocal axes of the conventional cell.", "The remaining notes are on the crystal's structure and ground state.", "r²SCAN leaves the 4f electron of trivalent Ce at the Fermi level, which can make an insulator a metal. A partly filled 4f shell has several states in r²SCAN, and a calculation can end in one that is up to 0.1 eV per atom above the lowest.", "A partly filled 5f shell has several states in r²SCAN, and a calculation can end in one that is up to 0.1 eV per atom above the lowest, with another gap and another ranking of the magnetic orders.", "Beside the open 4f shell of trivalent Ce, Eu or Yb, the gap in r²SCAN+rVV10 usually opens at the 4f levels, and was 4 to 8 times too narrow in our tests on five oxides.", "r²SCAN+rVV10 can choose the wrong magnetic order, or give one to a crystal that really has none."], "caution": "Some of these results are doubtful; see the notes after them.", "structure": {"cell": {"a": 8.097, "b": 13.989, "c": 9.235, "beta": 107}, "sites": [["Cs", "2a", 0, 0, 0], ["Cs", "4g", 0, 0.3318, 0], ["Ce", "4h", 0, 0.1665, 0.5], ["Pu", "2d", 0, 0.5, 0.5], ["Te", "4i", 0.2355, 0, 0.6961], ["Te", "8j", 0.2299, 0.3354, 0.6952]], "relaxed_in": "r²SCAN+rVV10", "starting_structure": "a calculated one from the Alexandria database"}, "values": {"electron_mass_mₑ": 49, "electron_masses_by_direction_mₑ": {"along b": 25, "at 14° from a": "over 50", "at 14° from the normal to the ab plane": "over 50"}, "electron_density_of_states_mass_mₑ": 14, "effective_density_of_conduction_states_at_300_K_per_cm3": 1.3e+21, "conduction_bottom_at": "near k = (0.01, 0.61, −0.04)", "distance_to_the_next_conduction_band_of_its_spin_eV": 0.0, "distance_to_the_conduction_bottom_of_the_other_spin_eV": 0.77, "hole_mass_mₑ": "over 50", "hole_masses_by_direction_mₑ": {"along a": "over 50", "along b": "over 50", "normal to the ab plane": "over 50"}, "hole_density_of_states_mass_mₑ": 17, "effective_density_of_valence_states_at_300_K_per_cm3": 1.8e+21, "valence_top_at": "Γ", "distance_to_the_next_valence_band_of_its_spin_eV": 0.0, "distance_to_the_valence_top_of_the_other_spin_eV": 0.83}, "ground_state": {"method": "r²SCAN+rVV10", "program": "dft", "energy_above_hull_meV_per_atom": 0, "magnetic_order": "ferromagnetic", "kind_of_order_is_decided_in_this_method": false}, "notes_on_the_results": {"notes": ["Electrons, whose edge lies at a point near k = (0.01, 0.61, −0.04): 24.6 mₑ along b, 90 at 14° from a and 110 at 14° from the normal to the ab plane, with a harmonic mean of 49.1. Their density-of-states mass, that of one band with both spins which would hold as many carriers as all their valleys do, is 13.7 mₑ. At the edge's own wavevector, the next band of its spin lies 0.07 eV higher. Among the states within 0.1 eV of the edge, that vertical distance falls to zero. The other spin's edge lies about 0.77 eV higher.", "The valence band comes within 0.02 eV of its top at a point near k = (0.01, 0.61, −0.04) too.", "Holes, whose edge lies at Γ: 140 mₑ along a, 180 along b and 9000 normal to the ab plane, with a harmonic mean of 230. Their band comes within 0.02 eV of that edge at a point near k = (0.01, 0.61, −0.04), where the gap counts as direct. Their density-of-states mass, that of one band with both spins which would hold as many carriers as all their valleys do, is 17.0 mₑ. At the edge's own wavevector, the next band of its spin lies 0.04 eV lower. Among the states within 0.1 eV of the edge, that vertical distance falls to zero. The other spin's edge lies about 0.83 eV lower.", "HSE06 puts the conduction bottom at zone-boundary point k = (0, 1, 0), so the electrons' masses may differ from these.", "The gap of these bands, 0.46 eV, is well under HSE06's, 1.90, so their edges may be other states than the real ones, or have other shapes.", "The conduction band may be cerium's 4f, which r²SCAN misplaces.", "The remaining notes are on the crystal's structure and ground state.", "The ground state's moments on plutonium are the spins alone, without the orbital moments that spin–orbit coupling brings. The real moments on plutonium, and their order, may be quite different, or they may vanish.", "The magnetic order is undecided, since the lowest states are too close to rank with confidence.", "Relaxing the crystal in its magnetic order failed or led to another order, so its structure is not its own minimum."], "on_the_method": {"known_error": "We have no test on magnets or on bands as narrow as its electrons' and holes', whose masses depend strongly on the functional, and whose real carriers often hop as small polarons."}}, "run_times": {"this_property": ["r²SCAN+rVV10 single point with band energies, with its SCF unconverged, 5 runs (12 atoms, 100 k-points, spin-polarised): from 8.0 min (bands at 320 k-points) to 16 min (bands at 111 k-points) on 16 vCPUs (Intel Xeon), summing to 51 min.", "r²SCAN+rVV10 single point with band energies, 5 runs (12 atoms, 100 k-points, spin-polarised): from 17 min (bands at 111 k-points) to 19 min (bands at 51 k-points) on 16 vCPUs (Intel Xeon), summing to 92 min.", "BoltzTraP2, band interpolation and Boltzmann transport (12 atoms, 5 bands, 122 irreducible k-points): 4 s on 4 vCPUs (AMD EPYC).", "Together these used 38 vCPU-hours."]}}